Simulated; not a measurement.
{"formula": "Al2TiO5", "space_group": "Cmcm", "property": "Seebeck coefficient against doping and temperature", "of": {"carriers": "holes"}, "method": {"name": "Boltzmann equation at a constant relaxation time, on r²SCAN's bands with spin–orbit coupling", "program": "The DFT code and BoltzTraP2 26.3.1", "known_error": "In our only tests with gaps over 1 eV in r²SCAN, on three oxides and TiCoSb, whose gaps reach 2.2 eV, it fell short of all 14 measured coefficients, typically by a third. Our checks add no k-points between the lines that a note describes, so a value can occasionally be off by several times what they show, above all where many bands cross near an edge, as in a supercell."}, "notes": ["Each mass is that of one parabolic band with as many holes and the same conductivity or Seebeck coefficient.", "The values without an axis are for grains of all orientations side by side.", "While one sign of carrier conducts, the coefficient depends on how the relaxation time changes with energy, and not on its length. The second set of values has scattering in proportion to the density of states, which in doped crystals missed measurements by more, nearly always falling short, and sometimes had the wrong sign.", "Doping only moves the Fermi level in the static crystal's bands, which is crude at 10²¹ per cm³. Phonon drag and polarons are left out, and whether the crystal can be so doped or so heated isn't calculated.", "The remaining notes are on the crystal's structure and ground state.", "In a wide-gap oxide of Ti, V, Nb, Ta, Mo or W, the gap in r²SCAN is typically 0 to 15% below the measured edge of absorption, by our tests."], "values": {"net_doping_per_cm3": [1e+18, 1e+19, 1e+20, 1e+21], "seebeck_coefficient_microvolt_per_K": {"300 K": [524, 328, 149, 64], "600 K": [637, 439, 251, 125], "900 K": [726, 528, 335, 176]}, "seebeck_coefficient_with_scattering_by_density_of_states_microvolt_per_K": {"300 K": [472, 277, 102, -21], "600 K": [560, 362, 171, 14], "900 K": [624, 426, 231, 57]}, "seebeck_coefficient_by_axis_microvolt_per_K": {"a": {"300 K": [525, 329, 150, 83], "600 K": [650, 453, 267, 154], "900 K": [757, 559, 367, 211]}, "b": {"300 K": [528, 332, 152, 58], "600 K": [636, 438, 249, 118], "900 K": [722, 524, 331, 171]}, "c": {"300 K": [522, 326, 147, 62], "600 K": [634, 436, 248, 120], "900 K": [719, 521, 328, 167]}}, "conductivity_over_relaxation_time_1e18_per_ohm_m_s": {"300 K": [0.024, 0.24, 2.3, 16], "600 K": [0.02, 0.2, 1.9, 14], "900 K": [0.015, 0.15, 1.4, 12]}, "conductivity_over_relaxation_time_by_axis_1e18_per_ohm_m_s": {"a": {"300 K": [0.0095, 0.095, 0.9, 6.8], "600 K": [0.0082, 0.082, 0.79, 6.6], "900 K": [0.0068, 0.068, 0.67, 6.0]}, "b": {"300 K": [0.023, 0.23, 2.2, 15], "600 K": [0.019, 0.19, 1.8, 13], "900 K": [0.014, 0.14, 1.4, 11]}, "c": {"300 K": [0.04, 0.39, 3.7, 25], "600 K": [0.032, 0.32, 3.1, 22], "900 K": [0.024, 0.24, 2.3, 18]}}, "fermi_level_below_the_valence_band_top_eV": {"300 K": [-0.09, -0.03, 0.05, 0.21], "600 K": [-0.25, -0.13, 0.0, 0.18], "900 K": [-0.45, -0.27, -0.09, 0.12]}, "conductivity_mass_in_electron_masses": {"300 K": [1.2, 1.2, 1.2, 1.8], "600 K": [1.4, 1.4, 1.5, 2.0], "900 K": [1.9, 1.9, 2.0, 2.4]}, "seebeck_mass_in_electron_masses": {"300 K": [1.3, 1.3, 1.3, 2.2], "600 K": [1.5, 1.5, 1.6, 2.4], "900 K": [2.0, 2.0, 2.1, 2.6]}, "highest_power_factor_over_relaxation_time_1e10_W_per_m_K2_s": {"300 K": 6.4, "600 K": 22, "900 K": 36}, "doping_at_that_power_factor_per_cm3": {"300 K": 1e+21, "600 K": 1e+21, "900 K": 1e+21}, "seebeck_coefficient_at_that_power_factor_microvolt_per_K": {"300 K": 64, "600 K": 125, "900 K": 176}, "with_a_coefficient_of_at_least_100_microvolt_per_K": {"highest_power_factor_over_relaxation_time_1e10_W_per_m_K2_s": {"300 K": 5.1}, "doping_at_that_power_factor_per_cm3": {"300 K": 1e+20}, "seebeck_coefficient_at_that_power_factor_microvolt_per_K": {"300 K": 137}}, "gap_of_these_bands_eV": 3.47}, "structure": {"cell": {"a": 3.592, "b": 9.346, "c": 9.67}, "sites": [["Al", "8f", 0, 0.1405, 0.0557], ["Ti", "4c", 0, 0.8159, 0.25], ["O", "4c", 0, 0.2359, 0.25], ["O", "8f", 0, 0.0445, 0.617], ["O", "8f", 0, 0.3125, 0.5665]], "relaxed_in": "r²SCAN", "starting_structure": "a calculated one from the Materials Project"}, "ground_state": {"method": "r²SCAN", "program": "dft", "energy_above_hull_meV_per_atom": 22, "magnetic_order": "none"}, "notes_on_the_results": {"notes": ["The bands have a gap of 3.47 eV, against a gap of 3.47 eV without spin–orbit coupling.", "Within 0.3 eV of their top, the valence bands have maxima at Γ (one valley).", "The sums count the calculated bands' states within 1.2 eV of the band edges, with BoltzTraP2's limit on the Fermi function's argument (fd._FD_XMAX) set to 60. For the second set, our script finds the mean squared velocity at each energy in bins of 0.005 meV, on up to eight randomly shifted k-meshes.", "BoltzTraP2 interpolated the bands from 287 k-points that symmetry leaves distinct, and misses further points near the edges by about 1 meV. The crystal's lattice planes lie up to 9.7 Å apart, so each k-point near a band edge was put on a line of 12 across the zone, at right angles to those planes. As a check, the sums were repeated with lines of half as many, and with a Fourier series that is smoother from one line to the next, each time with other random shifts. That changes the given tables of Seebeck coefficients and conductivities by 3% or less, with a coefficient's size taken as at least 86 μV/K and at most 500.", "The highest power factor is sought among the dopings of 10¹⁷ to 10²¹ per cm³ that give the coefficient the carriers' own sign, and leave the Fermi level within 0.5 eV of the gap. At 300, 600 and 900 K it is still rising at one of those limits. At 300 K its coefficient is under 100 μV/K in size, so the carriers' own conduction of heat would leave a poor thermoelectric."]}, "run_times": {"this_property": ["r²SCAN+SOC single point with band energies, 3 runs (16 atoms, 80 k-points): from 40 s (bands at 60 k-points) to 2.0 min (bands at 206 k-points) on 16 vCPUs, summing to 3.4 min.", "BoltzTraP2, band interpolation and Boltzmann transport, 3 runs (16 atoms, 14 bands): from 30 s (158 irreducible k-points) to 35 s (287 irreducible k-points) on 4 vCPUs (AMD EPYC), summing to 97 s.", "BoltzTraP2, band interpolation and search for valleys (16 atoms, 14 bands, 87 irreducible k-points): 2 s on 4 vCPUs (Intel Xeon).", "Together these used 61 vCPU-minutes."]}}